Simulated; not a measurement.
{"formula": "Sc3CoGa2", "space_group": "Pnma", "property": "magnetic ground state among collinear orders", "method": {"name": "r²SCAN", "program": "dft", "known_error": "On metals of V to Ni other than oxides and halides in our tests, it told rightly whether a magnet has a net moment or is an antiferromagnet in 82 of 96, made strong magnets' net moments 14% too large on average, and gave moments to 13 of 22 that have no magnetic order. Its competing phases and elements may have used any of our builds. Put on one zero, their energies agreed within 0.13 meV per atom in nine of ten, but about one magnetic run in fifty ended in another state."}, "notes": ["The moments are spins alone, and a site's is that within a sphere whose radius is about 0.4 of its atom's shortest bond.", "A label such as Sc1 counts that element's sites, in the structure's order.", "r²SCAN puts the magnetic metals Cr, Fe and Co too low in energy beside many of their compounds, so one that has been made can seem unstable, most of all where that element is among its competing phases.", "Plain r²SCAN's moments in the antiferromagnetic metals that we tested were about right where the measured ones are large, but 1 to 2 μB too high where those are about 2 μB or less. Plain r²SCAN also gives moments, small or large, to many metals that have no magnetic order."], "caution": "Some of these results are doubtful; see the notes after them.", "values": {"magnetic_order": "antiferromagnetic", "kind_of_order_is_decided_in_this_method": true, "net_moment_μB_per_formula_unit": 0.0, "site_moments_μB": {"Sc1": [0.03, -0.03], "Sc2": [0.19, -0.19], "Sc3": [0.1, -0.1], "Co": [1.14, -1.14]}, "list_of_orders": [{"order": "the ground state's order (spins opposed in all of the Co–Co pairs at 4.01 Å, none at 6.02 Å and all at 6.11 Å)", "energy_meV_per_magnetic_atom": -25}, {"order": "spins opposed in all of the Co–Co pairs at 4.01 Å, half at 6.02 Å and half at 6.11 Å", "energy_meV_per_magnetic_atom": -7.1}, {"order": "parallel spins on Co", "energy_meV_per_magnetic_atom": 0}, {"order": "spins opposed in half of the Co–Co pairs at 4.01 Å, half at 6.02 Å and all at 6.11 Å", "energy_meV_per_magnetic_atom": 8.5}]}, "structure": {"cell": {"a": 10.999, "b": 4.172, "c": 9.75}, "sites": [["Sc", "4c", 0.0481, 0.25, 0.1353], ["Sc", "4c", 0.2328, 0.25, 0.8101], ["Sc", "4c", 0.3671, 0.25, 0.0797], ["Co", "4c", 0.1196, 0.25, 0.3927], ["Ga", "4c", 0.314, 0.25, 0.5084], ["Ga", "4c", 0.4904, 0.25, 0.8281]], "relaxed_in": "r²SCAN", "starting_structure": "a calculated one from the Alexandria database"}, "ground_state": {"method": "r²SCAN", "program": "dft", "energy_above_hull_meV_per_atom": 68}, "notes_on_the_results": {"notes": ["By their coarse meshes of k-points, the list's energies can be several meV off.", "Spins are opposed in all of the Co–Co pairs at 3.96 Å and in none at 4.17 Å. The spins form alternating (001) layers, 2.1 to 2.8 Å apart.", "This is the lowest state found from 11 collinear starts. The list's distances and energies, per Co, are from rougher runs with fewer k-points, on the structure relaxed from parallel spins. With the two compared states relaxed and with the full k-points, this state lies 30 meV per Co below the state whose large Co spins are parallel. The list leaves out further states, from +11.1 up."]}}